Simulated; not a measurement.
{"material": "Sn₄As₃ on GaN(000-1)", "family": "contacts to nitride semiconductors", "design": {"semiconductor": "GaN", "face": "(000-1)", "contact": "Sn4As3"}, "name": "Sn₄As₃ on GaN(000-1)", "semiconductor": "GaN", "semiconductor_face": "(000-1)", "contact": "Sn4As3", "contact_structure": "relaxed from COD 1010003", "contact_space_group": "R-3m", "spin": "none, so any magnetic order is left out", "terminating_element": null, "segregated_element": null, "method": "Periodic cells of alternating semiconductor and contact, each with two interfaces and its own orientation of the contact, which takes the strain. The learned potential PET-MAD chose each cell's endings and arrangement. Our DFT code then relaxed all but the semiconductor's middle in r²SCAN (PAW, 480 eV). A barrier joins r²SCAN's Fermi level to the bulk's HSE06 band edges through the electrostatic potential in that middle, with spin–orbit coupling in the valence edge. It is the named face's, and the interface energy is the mean of that face's and the opposite one's. The interface energy is against the bulk semiconductor and the strained contact, whose strain energy is the learned potential's, at the chemical potentials given, which are in the middle of any range that is left free, and against the pure element for any added atoms. That with no reservoir has each cell at the potentials that favour it least, of those that the two crystals allow. A relaxation has settled once its forces are under 0.12 eV/Å and the next step promises under 0.03 eV, or once they are under 0.35 eV/Å and two steps have gained under 0.03 eV.", "check_against_measurements": {"summary": "This method failed its comparison with measurements on such contacts. Against published electron barriers of 13 contacts on GaN and AlN, it was 1.16 eV off (root mean square), though studies of n-type and p-type layers differ by more than that among themselves. Within one study, the difference between two contacts was 1.00 eV off, which is worse than the 0.42 eV of predicting none. AlGaN₂, BN, most compounds and interface energies are unchecked. That comparison came before the search was made to favour stoichiometric faces, and a rerun of most of its cases was still worse than predicting none. The calculated gaps of GaN and AlN are 3.15 and 5.61 eV, against a measured 3.43 (Liu et al., MRS Proceedings) and 6.02 (Physical Review B 82, 075208, 2010). So these values are this method's, and aren't known to be a real contact's.", "properties": {}}, "notes": ["with one cell, the barrier is that of the arrangement found, and another search could give a different one", "on this polar face the barrier is rough, as the potential's slope in the semiconductor's middle is followed in a straight line to the face", "arsenic's chemical potential is against its layers as r²SCAN relaxed them, which lie much further apart than in grey arsenic", "every interface is clean and at 0 K; the search lets the outer 3 to 4 Å of each crystal mix, which for a reactive metal can take up most or all of the contact, as that may be only 11 Å thick", "the search is short and can miss the lowest arrangement, and the barriers have no image lowering or band bending", "the k-mesh is shifted to leave out the zone's centre, so states at a band's very edge aren't sampled; a negative barrier means that the Fermi level lies in the band, and its size is rough", "VASP supplied the band edges' small steps from the k-mesh to the true extrema, and the spin–orbit shift", "in choosing the cells, any more or less N than a stoichiometric face has was priced at whichever end of the semiconductor's range of chemical potentials favours it least", "the search could add or remove outer atoms, so the element that meets the contact needn't be the one that usually ends this face"], "electron_barrier_eV": 1.19, "hole_barrier_eV": 1.97, "hse06_band_gap_eV": 3.15, "interface_energy_J_per_m2": 1.71, "interface_energy_with_no_reservoir_J_per_m2": 1.8, "values_are": "means over the cells", "cells_without_a_result": 0, "barrier_standard_error_eV": 0.27, "barrier_standard_error_is": "from the 0.27 eV by which such a contact's cells usually scatter", "chemical_potentials_against_the_elements_eV": {"Ga": -0.65, "N": -0.65, "Sn": -0.11, "As": -0.14}, "cells": [{"contact_face": "(0001)", "contact_strains_percent": [2.6, 2.6], "area_angstrom2": 61.6, "formula": "As20Ga63N63Sn33", "electron_barrier_eV": 1.19, "hole_barrier_eV": 1.97, "interface_energy_J_per_m2": 1.71, "rough_electron_barrier_at_the_opposite_face_eV": 0.18, "k_mesh": [4, 4, 1], "largest_force_eV_per_angstrom": 0.169, "relaxation_settled": true, "thickest_mixed_layer_angstrom": 0.0, "contact_atoms": 53, "contact_atoms_over_3.6_angstrom_from_the_semiconductors": 42, "structure_from_the_learned_potential": {"lattice_angstrom": [[6.377, 5.523, 0.0], [-7.971, 2.761, 0.0], [-1.773, -3.083, 47.802]], "species": ["Sn", "Sn", "Sn", "Sn", "As", "As", "As", "As", "Sn", "Sn", "Sn", "Sn", "Ga", "Ga", "Ga", "Ga", "N", "N", "N", "N", "N", "N", "Ga", "Ga", "Ga", "N", "Ga", "Ga", "Ga", "Ga", "Ga", "Ga", "Ga", "N", "N", "N", "N", "N", "N", "N", "Ga", "Ga", "Ga", "Ga", "Ga", "Ga", "Ga", "N", "N", "N", "N", "N", "N", "N", "Ga", "Ga", "Ga", "Ga", "Ga", "Ga", "Ga", "N", "N", "N", "N", "N", "N", "N", "Ga", "Ga", "Ga", "Ga", "Ga", "Ga", "Ga", "N", "N", "N", "N", "N", "N", "N", "Ga", "Ga", "Ga", "Ga", "Ga", "Ga", "Ga", "N", "N", "N", "N", "N", "N", "N", "Ga", "Ga", "Ga", "Ga", "Ga", "Ga", "Ga", "N", "N", "N", "N", "N", "N", "N", "Ga", "Ga", "Ga", "Ga", "Ga", "Ga", "Ga", "N", "N", "N", "N", "N", "N", "N", "Ga", "Ga", "Ga", "Ga", "Ga", "Ga", "Ga", "N", "N", "N", "N", "N", "N", "N", "As", "Sn", "Sn", "Sn", "Sn", "Sn", "As", "Sn", "As", "Sn", "Sn", "Sn", "As", "Sn", "Sn", "Sn", "Sn", "As", "As", "As", "As", "Sn", "Sn", "Sn", "Sn", "As", "As", "As", "As", "Sn", "Sn", "Sn", "Sn", "As", "As", "As", "As", "Sn", "Sn", "Sn", "Sn"], "cartesian_positions_angstrom": [[-2.621, 6.784, -17.442], [-4.804, 4.565, -17.218], [2.483, 5.124, -17.161], [0.421, 2.991, -17.237], [-1.367, 6.691, -14.884], [-4.75, 3.953, -14.534], [2.855, 5.296, -13.266], [-0.561, 2.717, -14.628], [0.735, 0.64, -13.438], [0.14, 4.999, -13.363], [-3.439, 5.972, -13.355], [-3.009, 2.429, -13.154], [-0.015, 5.512, -10.7], [0.036, 0.023, -10.728], [-3.178, 5.521, -10.7], [-4.717, 2.744, -10.795], [-1.588, 6.466, -10.091], [-1.608, 0.889, -10.127], [-3.189, 3.708, -10.007], [-6.331, 3.647, -10.051], [1.581, 6.431, -10.077], [-0.029, 3.651, -10.072], [3.145, 5.496, -10.767], [-1.652, 2.754, -10.705], [1.601, 2.742, -10.334], [3.198, 3.686, -10.04], [-1.593, 6.448, -8.096], [1.598, 6.44, -8.104], [-3.196, 3.686, -8.065], [-6.359, 3.643, -8.05], [-0.031, 3.682, -8.047], [3.214, 3.697, -8.042], [-1.598, 0.914, -8.118], [-1.605, 2.743, -7.471], [3.191, 5.531, -7.475], [1.595, 2.755, -7.504], [-1.602, 8.284, -7.483], [-4.774, 2.744, -7.452], [-0.001, 5.524, -7.482], [-3.176, 5.527, -7.459], [-4.779, 2.756, -5.488], [-3.182, 5.523, -5.49], [-1.597, 2.754, -5.495], [0.001, 5.525, -5.501], [-0.004, -0.001, -5.502], [1.596, 2.76, -5.501], [3.189, 5.528, -5.499], [-6.379, 3.681, -4.888], [3.188, 3.682, -4.888], [-3.186, 3.68, -4.879], [-1.59, 6.445, -4.881], [-1.594, 0.917, -4.88], [-0.0, 3.68, -4.892], [1.593, 6.438, -4.879], [-6.377, 3.682, -2.917], [3.188, 3.682, -2.917], [-3.188, 3.682, -2.917], [-1.594, 6.443, -2.917], [-1.594, 0.92, -2.917], [0.0, 3.682, -2.917], [1.594, 6.443, -2.917], [-4.783, 2.761, -2.277], [-3.188, 5.522, -2.277], [-1.594, 2.761, -2.277], [0.0, 5.522, -2.277], [0.0, 0.0, -2.277], [1.594, 2.761, -2.277], [3.188, 5.522, -2.277], [-4.783, 2.761, -0.32], [-3.188, 5.522, -0.32], [-1.594, 2.761, -0.32], [0.0, 5.522, -0.32], [0.0, 0.0, -0.32], [1.594, 2.761, -0.32], [3.188, 5.522, -0.32], [-6.377, 3.682, 0.32], [3.188, 3.682, 0.32], [-3.188, 3.682, 0.32], [-1.594, 6.443, 0.32], [-1.594, 0.92, 0.32], [0.0, 3.682, 0.32], [1.594, 6.443, 0.32], [-6.377, 3.682, 2.277], [3.188, 3.682, 2.277], [-3.188, 3.682, 2.277], [-1.594, 6.443, 2.277], [-1.594, 0.92, 2.277], [0.0, 3.682, 2.277], [1.594, 6.443, 2.277], [-4.783, 2.761, 2.917], [-3.188, 5.522, 2.917], [-1.594, 2.761, 2.917], [0.0, 5.522, 2.917], [0.0, 0.0, 2.917], [1.594, 2.761, 2.917], [3.188, 5.522, 2.917], [-4.781, 2.763, 4.867], [-3.19, 5.527, 4.865], [-1.594, 2.763, 4.866], [0.004, 5.525, 4.865], [-0.001, 0.005, 4.867], [1.597, 2.767, 4.867], [3.188, 5.526, 4.864], [-6.376, 3.685, 5.5], [3.19, 3.69, 5.518], [-3.186, 3.688, 5.507], [-1.593, 6.443, 5.502], [-1.6, 0.922, 5.515], [-0.002, 3.684, 5.507], [1.597, 6.442, 5.516], [-1.594, 6.444, 7.442], [-3.184, 3.688, 7.452], [0.0, 3.682, 7.453], [-1.609, 0.916, 7.466], [-6.371, 3.69, 7.447], [1.606, 6.447, 7.467], [3.182, 3.701, 7.471], [-1.598, 8.28, 8.064], [1.592, 2.771, 8.089], [-4.772, 2.767, 8.079], [-0.0, 5.527, 8.099], [-1.595, 2.76, 8.102], [-3.189, 5.533, 8.104], [3.183, 5.528, 8.168], [-7.91, 2.799, 9.994], [1.575, 2.713, 10.042], [0.033, 5.512, 10.034], [-4.81, 2.817, 10.026], [-1.596, 2.751, 10.046], [-3.214, 5.534, 10.041], [3.183, 5.535, 10.154], [-6.374, 3.678, 10.671], [-0.01, 3.685, 10.678], [-1.585, 6.449, 10.67], [-3.173, 3.701, 10.68], [-1.558, 0.902, 10.714], [1.572, 6.493, 10.73], [3.16, 3.669, 10.733], [-1.551, 6.473, 12.583], [-0.897, 0.82, 12.8], [-0.019, 3.644, 12.863], [1.179, 7.055, 12.811], [2.921, 3.212, 12.854], [-3.108, 3.758, 12.851], [3.19, 5.604, 13.97], [-6.231, 3.623, 15.039], [0.229, 4.834, 16.361], [2.944, 5.289, 16.605], [-1.513, 6.977, 16.411], [-0.593, 2.209, 16.428], [-4.334, 3.896, 16.945], [-2.876, 2.073, 18.477], [-6.599, 3.466, 18.414], [0.218, 4.783, 19.004], [-3.618, 6.112, 18.475], [1.008, 7.095, 20.143], [4.968, 5.698, 20.171], [-2.19, 4.299, 20.13], [1.811, 2.938, 20.134], [-1.303, 6.703, 21.784], [2.792, 5.274, 21.75], [-4.492, 3.847, 21.972], [-0.467, 2.406, 21.788], [-3.891, 6.168, 23.502], [0.078, 4.743, 23.483], [-7.025, 3.363, 23.524], [-3.066, 1.971, 23.528], [1.039, 7.031, 25.039], [5.024, 5.687, 25.053], [-2.183, 4.33, 24.972], [1.809, 2.959, 25.01], [-1.618, 6.521, 27.004], [2.252, 5.104, 27.064], [-4.756, 3.759, 26.842], [-0.956, 2.478, 26.858], [-3.954, 6.139, 28.398], [-0.037, 4.642, 28.519], [-7.144, 3.483, 27.995], [-3.108, 1.795, 28.398]]}, "structure_relaxed_in_r2scan": {"lattice_angstrom": [[6.377, 5.523, 0.0], [-7.971, 2.761, 0.0], [-1.844, -3.751, 48.085]], "species": ["Sn", "Sn", "Sn", "Sn", "As", "As", "As", "As", "Sn", "Sn", "Sn", "Sn", "Ga", "Ga", "Ga", "Ga", "N", "N", "N", "N", "N", "N", "Ga", "Ga", "Ga", "N", "Ga", "Ga", "Ga", "Ga", "Ga", "Ga", "Ga", "N", "N", "N", "N", "N", "N", "N", "Ga", "Ga", "Ga", "Ga", "Ga", "Ga", "Ga", "N", "N", "N", "N", "N", "N", "N", "Ga", "Ga", "Ga", "Ga", "Ga", "Ga", "Ga", "N", "N", "N", "N", "N", "N", "N", "Ga", "Ga", "Ga", "Ga", "Ga", "Ga", "Ga", "N", "N", "N", "N", "N", "N", "N", "Ga", "Ga", "Ga", "Ga", "Ga", "Ga", "Ga", "N", "N", "N", "N", "N", "N", "N", "Ga", "Ga", "Ga", "Ga", "Ga", "Ga", "Ga", "N", "N", "N", "N", "N", "N", "N", "Ga", "Ga", "Ga", "Ga", "Ga", "Ga", "Ga", "N", "N", "N", "N", "N", "N", "N", "Ga", "Ga", "Ga", "Ga", "Ga", "Ga", "Ga", "N", "N", "N", "N", "N", "N", "N", "As", "Sn", "Sn", "Sn", "Sn", "Sn", "As", "Sn", "As", "Sn", "Sn", "Sn", "As", "Sn", "Sn", "Sn", "Sn", "As", "As", "As", "As", "Sn", "Sn", "Sn", "Sn", "As", "As", "As", "As", "Sn", "Sn", "Sn", "Sn", "As", "As", "As", "As", "Sn", "Sn", "Sn", "Sn"], "cartesian_positions_angstrom": [[-2.669, 7.182, -17.415], [-4.76, 4.912, -17.148], [2.43, 5.388, -17.131], [0.454, 3.198, -17.16], [-1.294, 6.716, -14.908], [-4.732, 3.997, -14.575], [2.933, 5.329, -13.268], [-0.57, 2.74, -14.629], [0.72, 0.67, -13.441], [0.221, 5.005, -13.407], [-3.368, 5.965, -13.379], [-3.051, 2.472, -13.093], [-0.011, 5.507, -10.768], [0.022, 0.019, -10.791], [-3.166, 5.509, -10.728], [-4.727, 2.723, -10.807], [-1.581, 6.46, -10.093], [-1.605, 0.886, -10.108], [-3.192, 3.705, -10.001], [-6.336, 3.636, -10.048], [1.58, 6.41, -10.061], [-0.03, 3.642, -10.072], [3.149, 5.49, -10.773], [-1.654, 2.747, -10.745], [1.602, 2.731, -10.347], [3.203, 3.67, -10.039], [-1.589, 6.441, -8.126], [1.595, 6.425, -8.118], [-3.196, 3.678, -8.079], [-6.362, 3.632, -8.07], [-0.032, 3.674, -8.073], [3.217, 3.686, -8.061], [-1.595, 0.906, -8.136], [-1.603, 2.737, -7.463], [3.194, 5.522, -7.465], [1.595, 2.748, -7.491], [-1.6, 8.273, -7.472], [-4.776, 2.734, -7.446], [-0.005, 5.513, -7.472], [-3.172, 5.522, -7.453], [-4.78, 2.75, -5.495], [-3.181, 5.519, -5.498], [-1.596, 2.748, -5.504], [-0.001, 5.518, -5.508], [-0.004, -0.007, -5.51], [1.594, 2.754, -5.51], [3.19, 5.521, -5.506], [-6.378, 3.677, -4.88], [3.188, 3.677, -4.881], [-3.186, 3.676, -4.874], [-1.59, 6.44, -4.873], [-1.594, 0.912, -4.873], [0.0, 3.675, -4.882], [1.594, 6.433, -4.873], [-6.377, 3.682, -2.917], [3.188, 3.682, -2.917], [-3.188, 3.682, -2.917], [-1.594, 6.443, -2.917], [-1.594, 0.92, -2.917], [0.0, 3.682, -2.917], [1.594, 6.443, -2.917], [-4.783, 2.761, -2.277], [-3.188, 5.522, -2.277], [-1.594, 2.761, -2.277], [0.0, 5.522, -2.277], [0.0, 0.0, -2.277], [1.594, 2.761, -2.277], [3.188, 5.522, -2.277], [-4.783, 2.761, -0.32], [-3.188, 5.522, -0.32], [-1.594, 2.761, -0.32], [0.0, 5.522, -0.32], [0.0, 0.0, -0.32], [1.594, 2.761, -0.32], [3.188, 5.522, -0.32], [-6.377, 3.682, 0.32], [3.188, 3.682, 0.32], [-3.188, 3.682, 0.32], [-1.594, 6.443, 0.32], [-1.594, 0.92, 0.32], [0.0, 3.682, 0.32], [1.594, 6.443, 0.32], [-6.377, 3.682, 2.277], [3.188, 3.682, 2.277], [-3.188, 3.682, 2.277], [-1.594, 6.443, 2.277], [-1.594, 0.92, 2.277], [0.0, 3.682, 2.277], [1.594, 6.443, 2.277], [-4.783, 2.761, 2.917], [-3.188, 5.522, 2.917], [-1.594, 2.761, 2.917], [0.0, 5.522, 2.917], [0.0, 0.0, 2.917], [1.594, 2.761, 2.917], [3.188, 5.522, 2.917], [-4.776, 2.754, 4.876], [-3.186, 5.519, 4.872], [-1.59, 2.754, 4.872], [0.007, 5.516, 4.872], [0.003, -0.003, 4.876], [1.601, 2.758, 4.874], [3.192, 5.517, 4.871], [-6.37, 3.678, 5.494], [3.194, 3.682, 5.511], [-3.18, 3.679, 5.499], [-1.588, 6.434, 5.494], [-1.596, 0.915, 5.508], [0.002, 3.675, 5.5], [1.601, 6.434, 5.51], [-1.584, 6.428, 7.444], [-3.172, 3.672, 7.453], [0.007, 3.666, 7.456], [-1.602, 0.903, 7.469], [-6.361, 3.678, 7.451], [1.615, 6.429, 7.472], [3.19, 3.687, 7.473], [-1.587, 8.267, 8.044], [1.599, 2.758, 8.078], [-4.761, 2.753, 8.061], [0.009, 5.51, 8.088], [-1.585, 2.744, 8.098], [-3.181, 5.518, 8.087], [3.194, 5.512, 8.158], [-7.899, 2.776, 9.983], [1.576, 2.702, 10.047], [0.044, 5.48, 10.037], [-4.786, 2.797, 10.019], [-1.578, 2.737, 10.061], [-3.207, 5.508, 10.034], [3.194, 5.505, 10.161], [-6.358, 3.658, 10.632], [0.0, 3.664, 10.698], [-1.572, 6.428, 10.634], [-3.159, 3.683, 10.674], [-1.54, 0.877, 10.701], [1.586, 6.471, 10.704], [3.174, 3.639, 10.719], [-1.522, 6.461, 12.551], [-0.916, 0.762, 12.795], [-0.024, 3.587, 12.95], [1.198, 7.075, 12.783], [2.874, 3.102, 12.845], [-3.066, 3.785, 12.878], [3.142, 5.539, 13.937], [-6.301, 3.666, 14.962], [0.437, 5.194, 16.646], [3.134, 5.402, 16.601], [-1.473, 7.162, 16.576], [-0.331, 2.648, 16.308], [-4.409, 4.037, 16.901], [-2.542, 2.29, 18.232], [-6.557, 3.624, 18.452], [0.295, 4.945, 19.248], [-3.568, 6.247, 18.579], [1.024, 7.272, 20.282], [4.923, 5.843, 20.053], [-2.222, 4.348, 20.022], [1.833, 3.025, 20.236], [-1.181, 6.871, 21.866], [2.866, 5.474, 21.74], [-4.414, 3.953, 22.096], [-0.364, 2.52, 21.948], [-3.991, 6.284, 23.645], [-0.027, 4.823, 23.589], [-7.108, 3.438, 23.663], [-3.136, 2.009, 23.65], [0.964, 7.097, 25.115], [4.957, 5.753, 25.131], [-2.317, 4.435, 25.039], [1.694, 3.107, 25.085], [-1.825, 6.536, 27.239], [2.084, 5.053, 27.383], [-4.864, 3.708, 27.009], [-1.018, 2.388, 27.098], [-4.129, 6.054, 28.642], [-0.289, 4.661, 28.659], [-7.271, 3.397, 28.218], [-3.346, 1.868, 28.413]]}}], "notes_on_the_results": {"notes": ["the search could add or remove atoms at the chemical potentials given, as if from a reservoir, and the interface energy includes what that gained; had the two crystals been their only source, with pure elements left over, the same cells would give 1.80 J/m², or less if those elements reacted in turn"]}, "run_times": ["structure search with the learned potential PET-MAD (179 atoms): 794 s on 16 vCPUs (AMD EPYC).", "r²SCAN relaxation in our DFT code (179 atoms): 941 s on 16 vCPUs (Intel Xeon).", "r²SCAN single point in our DFT code (179 atoms): 511 s on 60 vCPUs (Intel Xeon)."]}